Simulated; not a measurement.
{"formula": "La4NiIn", "space_group": "C2/c", "property": "optical response and colour of a metal", "method": {"name": "r²SCAN", "program": "dft", "known_error": "In our tests on 21 metals, its reflectance near 633 nm missed the measured one by 4 percentage points in the median, but by 19 to 28 in copper, TiN and AuAl₂, and in an earlier test by 38 in VN."}, "notes": ["The spectrum is that of independent particles, without local fields or spin–orbit coupling. The free electrons' damping isn't calculated, but taken as 0.1 eV. The transitions between bands are smeared by 0.1 eV, and their lifetimes, which would smooth peaks and dips, are left out.", "A reflectance is a flat surface's at normal incidence, and the colour is that of its mirror reflection in daylight. They and ε are means over polarisations. The film is free-standing and has that mean ε, and the sunlight is AM1.5G. The sphere is far smaller than the wavelength, and a value for a range is a mean over photon energy.", "r²SCAN misplaces the f levels of La, so the transitions from or to them are unreliable.", "The lowest plasmon is taken as the first energy at which ε₁ rises through zero with an ε₂ under 2, or under 5 if that zero is sharp. The strongest peak of energy loss can lie far higher. Over 8 eV ε₁ often grazes zero, so the plasmon can be many eV wide, and another zero could have counted. Its energy hasn't been tested against measurement."], "structure": {"cell": {"a": 8.987, "b": 14.616, "c": 6.285, "beta": 116.13}, "sites": [["La", "8f", 0.1164, 0.1908, 0.0777], ["La", "8f", 0.2399, 0.4306, 0.3523], ["Ni", "4e", 0, 1.005, 0.25], ["In", "4e", 0, 0.6166, 0.25]], "relaxed_in": "r²SCAN", "starting_structure": "a calculated one from the Alexandria database"}, "values": {"unscreened_plasma_energy_of_free_electrons_eV": 2.16, "least_unscreened_plasma_energy_over_polarisations_eV": 2.05, "polarisation_of_plasmon_and_onset": "in the direction in which the crystal conducts best", "lowest_plasmon_eV": 11.22, "interband_onset_eV": null, "reflectance_percent": {"450 nm": 57, "550 nm": 61, "633 nm": 62, "650 nm": 62}, "permittivity_at_633_nm": {"ε1": -7.7, "ε2": 20}, "interband_ε2": {"0.5 eV": 85, "0.75 eV": 60, "1 eV": 50, "1.25 eV": 40, "1.5 eV": 28, "2 eV": 20, "3 eV": 10, "5 eV": 5.3}, "plasmonic_quality_−ε1/ε2_at_633_nm": 0.38, "colour_CIELAB": {"L*": 82, "a*": 0, "b*": 3, "C*": 3}, "sunlight_absorbed_by_an_opaque_piece_percent": 36, "daylight_through_a_10_nm_film_percent": 25, "width_of_hyperbolic_range_eV": 0.0, "absorption_of_a_small_sphere_in_water_um2_per_um3": {"400 to 700 nm": 18, "700 to 1350 nm": 4.4}, "mean_interband_ε2_from_800_to_2500_nm": 50}, "ground_state": {"method": "r²SCAN", "program": "dft", "energy_above_hull_meV_per_atom": 74, "magnetic_order": "none"}, "notes_on_the_results": {"notes": ["The free electrons' plasma energy is 2.16 eV (2.3 at 7° from c, 2.1 along b and 2.1 nearly perpendicular to the bc plane). The plasmon is given for light polarised in the direction in which the crystal conducts best. With the transitions between bands, the lowest plasmon lies at 11.22 eV, where that polarisation's ε₁ rises through zero and ε₂, with the free electrons' part, is 0.67.", "For light polarised in the direction in which the crystal conducts best, the ε₂ of the transitions between bands is already over 1 at 0.3 eV, the lowest energy that is looked at, so no onset is given. A clear window, in which it stays under 1 just above the plasmon, is looked for only where the plasmon lies under 5 eV.", "At 633 nm, depending on the polarisation, the reflectance runs from 59 to 64%, a contrast of 5 points.", "The absorption of a small sphere of it in water has no strong, clear peak between 0.5 and 5 eV, but rises to 100 μm² per μm³ by 5 eV. The sphere's plasmon needs ε₁ near −3.5 and a small ε₂.", "From 0.3 eV, the lowest energy that is looked at, to 1.15 eV, ε₁ is negative for one polarisation and positive for another. But to count as hyperbolic it has to be larger in size than ε₂ in both, and no such range is 0.05 eV wide. Within that stretch it comes nearest at 0.90 eV, where ε is −10 + 57i along c and 9.2 + 51i perpendicular to the bc plane.", "The remaining notes are on the crystal's structure and ground state.", "Another structure of this formula, one from Alexandria in space group P2_1/m, lies 32 meV per atom below the crystal."]}, "run_times": {"this_property": ["r²SCAN single point with independent-particle optics (12 atoms, 175 k-points, 283 bands, k·p interpolation between the k-points): 2.0 min on 16 vCPUs (Intel Xeon)."]}}